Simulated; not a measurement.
{"material": "amorphous Ti₃₈Zr₃₃Nb₂₉ oxide", "family": "optical oxide films and glasses", "design": {"base": "Nb", "second": "Zr", "second_percent": 33, "third": "Ti", "third_percent": 38, "fourth": null, "fourth_percent": 0}, "nominal_atomic_percent": {"Nb": 9.22, "O": 68.2, "Ti": 12.08, "Zr": 10.49}, "method": "One cell of this glass, which learned potentials quenched from the melt and DFT then relaxed. One cell's values scatter about the glass's. Springs kept the hot anions from pairing. So fast a quench leaves more disorder than a real glass has, and the composition may really crystallise or unmix. VASP then calculated the cells in r²SCAN+rVV10 at one k-point, without spin. A cell counts as relaxed if no force is over 0.15 eV/Å. A learned potential proposes how the ions follow a strain or a field, and directions in which it slides are pinned. That can leave one cell's modulus a fifth too high. The moduli are Voigt's averages, an upper bound. Neighbours are counted within 1.32 times the cation's usual distance to its three nearest anions, and their means are over the cations. The mean bond length averages each kind of bond's median. The formation energy is from the elements' crystals and molecules, whose runs had their own cutoff and k-meshes, with no correction. The electrons' responses are plain r²SCAN's. The spectrum is of independent electrons on a finer mesh, with the empty bands raised by HSE06's shift. Tauc's line is fitted where α is 30,000 to 200,000 per cm, and no gap is given where it ends well below the cells' lowest transitions. The index is at 633 nm, from ε∞ in a finite field, with that spectrum's dispersion.", "check_against_measurements": {"summary": "Against measurements on dense films and bulk glasses of oxides and oxynitrides, this method's mean error, and its root-mean-square error in a change, were: density 1% low and 5% (45 cases); Young's modulus 18% low and 21% (29 cases); index 1% high and 3% (34 cases); dielectric constant κ 3% low and 37% (76 cases); Tauc gap 13% low and 23% (31 cases, and 1 with no value). Over amorphous materials of all sorts, they were 1% high and 2% for 50 bond lengths, and 1% high and 13% for 53 coordination numbers. No formation energy or thermal conductivity was compared.", "properties": {"density": {"bar": "met", "least_change_taken_as_resolved": "12%"}, "Young's modulus": {"bar": "missed, with an error in a change of 21% (23% among films), against a bar of 11% and 64% for predicting no change", "least_change_taken_as_resolved": "26%"}, "refractive index": {"bar": "missed, with an error in a change of 4.1% among films, against a bar of 3.5% and 19% for predicting no change", "least_change_taken_as_resolved": "7%"}, "dielectric constant κ": {"bar": "missed, with an error in a change of 37% (45% among films), against a bar of 15% and 90% for predicting no change", "least_change_taken_as_resolved": "57%"}, "Tauc gap": {"bar": "missed, with an error in a change of 23%, against a bar of 9% and 39% for predicting no change", "least_change_taken_as_resolved": "26%"}, "mean bond length": {"bar": "missed, with an error in a change of 2.7% among films, against a bar of 2% and 22% for predicting no change", "least_change_taken_as_resolved": "4%"}, "mean coordination number": {"bar": "missed, with an error in a change of 13% (15% among films), against a bar of 10% and 69% for predicting no change", "least_change_taken_as_resolved": "17%"}}}, "known_limit": "In the comparison with measurements, five of nine films with much La or Zr had a calculated κ of 1.6 to 1.8 times the measured one, though two of LaLuO₃ had a third too little. So a rise in κ that comes from adding either may not be real.", "atoms_in_the_cell": {"Nb": 8, "O": 66, "Ti": 12, "Zr": 11}, "density_g_per_cm3": 4.968, "youngs_modulus_gpa": 139.223, "mean_coordination": 6.097, "mean_bond_length_angstrom": 2.035, "formation_energy_ev_per_atom": -3.306, "static_dielectric_constant": 28.161, "refractive_index": 2.359, "tauc_gap_ev": 3.999, "bulk_modulus_gpa": 133.855, "shear_modulus_gpa": 52.471, "electronic_dielectric_constant": 5.28, "hse06_gap_between_levels_at_gamma_ev": 4.049, "failures": [], "structure_from_the_learned_potential": {"cubic_cell_side_angstrom": 10.411, "positions_angstrom": {"Nb": [[3.596, 2.653, 0.563], [4.671, 10.279, 3.235], [1.739, 5.251, 0.093], [3.389, 3.365, 3.869], [0.181, 9.437, 6.796], [0.616, 5.826, 6.204], [0.606, 2.186, 6.658], [0.23, 2.362, 2.156]], "O": [[4.96, 6.935, 3.064], [3.138, 5.146, 3.853], [2.889, 9.722, 8.288], [9.731, 5.904, 7.663], [3.913, 1.015, 4.566], [10.233, 8.95, 4.945], [9.741, 1.94, 5.291], [5.575, 9.296, 4.496], [2.827, 4.192, 9.147], [1.332, 4.022, 6.294], [7.967, 4.186, 0.428], [2.012, 3.512, 1.244], [7.145, 1.003, 6.0], [1.699, 2.7, 3.693], [5.126, 6.46, 5.517], [0.299, 0.667, 7.919], [3.059, 1.531, 9.674], [1.608, 9.453, 0.524], [9.002, 6.781, 10.353], [8.752, 2.144, 2.66], [4.756, 7.039, 8.024], [3.563, 1.023, 1.641], [1.342, 6.724, 4.549], [7.116, 8.525, 9.615], [6.802, 2.738, 4.241], [2.67, 5.861, 6.862], [0.624, 0.635, 2.896], [7.319, 1.587, 0.496], [2.548, 2.116, 7.098], [3.278, 8.522, 6.107], [10.369, 1.802, 0.397], [8.06, 0.644, 8.899], [9.929, 3.04, 7.84], [4.798, 9.153, 1.551], [6.965, 4.87, 5.848], [3.517, 5.83, 0.88], [4.089, 8.164, 9.881], [6.22, 6.463, 0.584], [5.5, 0.012, 9.686], [10.083, 8.925, 8.955], [6.854, 7.847, 7.198], [8.729, 9.232, 6.866], [9.774, 5.336, 4.968], [7.429, 8.541, 2.168], [5.405, 2.955, 10.385], [0.148, 4.533, 9.975], [6.887, 4.862, 2.599], [4.212, 3.413, 5.598], [1.551, 6.918, 9.547], [0.969, 6.369, 1.579], [8.781, 6.499, 2.786], [5.004, 4.435, 7.62], [0.032, 8.477, 2.636], [5.124, 1.718, 7.654], [10.293, 4.225, 2.582], [7.367, 5.776, 8.494], [4.634, 3.18, 2.418], [1.468, 0.174, 5.727], [7.293, 3.061, 8.117], [2.877, 8.994, 3.482], [8.099, 10.101, 4.199], [0.93, 7.732, 7.018], [5.461, 9.757, 7.031], [7.685, 7.701, 4.827], [9.125, 9.776, 0.659], [6.171, 0.78, 2.519]], "Ti": [[0.071, 5.862, 3.218], [8.181, 1.5, 4.43], [3.188, 4.03, 7.342], [4.682, 7.126, 1.192], [6.975, 9.438, 5.854], [9.635, 0.43, 9.622], [7.803, 5.853, 1.149], [6.384, 1.787, 9.117], [8.668, 8.486, 3.432], [1.138, 9.606, 3.789], [5.62, 8.697, 8.579], [6.006, 5.913, 7.204]], "Zr": [[3.397, 10.052, 0.04], [3.461, 7.17, 4.573], [8.521, 7.582, 8.406], [3.579, 0.296, 6.623], [6.151, 2.925, 6.285], [0.201, 8.114, 0.56], [2.843, 7.651, 8.049], [8.808, 4.362, 8.911], [7.019, 9.991, 0.788], [6.735, 2.89, 1.966], [6.621, 6.098, 4.195]]}}, "structure_relaxed_by_dft": {"cubic_cell_side_angstrom": 10.412, "positions_angstrom": {"Nb": [[3.601, 2.68, 0.55], [4.665, 10.285, 3.229], [1.723, 5.254, 0.131], [3.368, 3.364, 3.863], [0.173, 9.441, 6.805], [0.633, 5.836, 6.222], [0.61, 2.187, 6.633], [0.223, 2.364, 2.166]], "O": [[4.977, 6.939, 3.054], [3.132, 5.151, 3.842], [2.9, 9.731, 8.291], [9.738, 5.908, 7.664], [3.912, 1.024, 4.562], [10.235, 8.961, 4.946], [9.729, 1.899, 5.285], [5.568, 9.295, 4.497], [2.835, 4.175, 9.184], [1.352, 4.018, 6.305], [7.972, 4.19, 0.421], [2.018, 3.518, 1.289], [7.116, 0.997, 5.982], [1.656, 2.714, 3.75], [5.132, 6.468, 5.517], [0.294, 0.671, 7.914], [3.039, 1.536, 9.69], [1.626, 9.451, 0.527], [9.004, 6.785, 10.361], [8.754, 2.14, 2.665], [4.761, 7.032, 8.034], [3.57, 1.029, 1.653], [1.344, 6.734, 4.563], [7.121, 8.527, 9.613], [6.784, 2.745, 4.23], [2.666, 5.86, 6.883], [0.653, 0.639, 2.888], [7.323, 1.579, 0.486], [2.548, 2.107, 7.112], [3.282, 8.517, 6.108], [10.366, 1.817, 0.397], [8.05, 0.651, 8.869], [9.921, 3.037, 7.814], [4.822, 9.159, 1.542], [6.965, 4.873, 5.842], [3.534, 5.822, 0.874], [4.093, 8.17, 9.879], [6.232, 6.462, 0.577], [5.501, 0.014, 9.678], [10.086, 8.931, 8.949], [6.859, 7.83, 7.189], [8.718, 9.25, 6.864], [9.787, 5.323, 4.982], [7.448, 8.539, 2.163], [5.411, 2.951, 10.379], [0.146, 4.532, 9.972], [6.894, 4.86, 2.599], [4.204, 3.419, 5.579], [1.558, 6.906, 9.551], [0.959, 6.373, 1.586], [8.787, 6.496, 2.809], [4.999, 4.431, 7.611], [0.032, 8.494, 2.634], [5.105, 1.721, 7.634], [10.269, 4.228, 2.572], [7.372, 5.771, 8.493], [4.628, 3.185, 2.41], [1.479, 0.172, 5.736], [7.272, 3.06, 8.106], [2.887, 8.994, 3.47], [8.098, 10.097, 4.19], [0.935, 7.739, 7.021], [5.467, 9.746, 7.044], [7.69, 7.707, 4.834], [9.124, 9.788, 0.637], [6.185, 0.778, 2.534]], "Ti": [[0.069, 5.849, 3.244], [8.158, 1.489, 4.425], [3.184, 4.014, 7.369], [4.696, 7.123, 1.185], [6.973, 9.427, 5.851], [9.624, 0.462, 9.615], [7.816, 5.848, 1.154], [6.382, 1.779, 9.109], [8.683, 8.488, 3.436], [1.15, 9.609, 3.795], [5.618, 8.698, 8.583], [6.005, 5.915, 7.209]], "Zr": [[3.409, 10.065, 0.05], [3.473, 7.175, 4.575], [8.521, 7.579, 8.407], [3.592, 0.305, 6.629], [6.142, 2.93, 6.27], [0.204, 8.125, 0.552], [2.846, 7.656, 8.064], [8.81, 4.349, 8.902], [7.019, 9.983, 0.789], [6.728, 2.89, 1.967], [6.635, 6.102, 4.195]]}}, "run_times": ["melt and quench on the learned potential PET-MAD-S 1.6 (with VASP's single points, to correct its pressure), 6 runs (97 to 104 atoms): 4,463 to 6,915 s each on 4 vCPUs (AMD EPYC, Intel Xeon).", "r²SCAN+rVV10 relaxation in VASP, 6 runs (97 to 104 atoms): 367 to 1,829 s each on 16 vCPUs (AMD EPYC, Intel Xeon).", "r²SCAN response to a field in VASP, 4 runs (97 to 101 atoms): 1,846 to 3,681 s each on 16 vCPUs (AMD EPYC).", "r²SCAN+rVV10 force constants in VASP, 4 runs (97 to 101 atoms): 902 to 1,203 s each on 16 vCPUs (AMD EPYC).", "r²SCAN+rVV10 elastic constants in VASP, 6 runs (97 to 104 atoms): 950 to 3,184 s each on 16 vCPUs (AMD EPYC, Intel Xeon).", "HSE06 levels in VASP, 4 runs (97 to 101 atoms): 207 to 395 s each on 16 vCPUs (AMD EPYC, Intel Xeon).", "r²SCAN optical spectrum in VASP, 4 runs (97 to 101 atoms): 607 to 1,112 s each on 16 vCPUs (AMD EPYC, Intel Xeon)."]}